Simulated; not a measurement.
{"formula": "KGaPaBr6", "space_group": "P-31c", "property": "relaxed structure and formation energy", "method": {"name": "r²SCAN+rVV10", "program": "dft", "known_error": "On compounds of Pa to Cm in our tests, with or without rVV10, it missed over 50 measured formation enthalpies by 0.07 to 0.08 eV per atom and 147 volumes by 2.2% on average. Its competing phases and elements may have used any of our builds. Put on one zero, their energies agreed within 0.13 meV per atom in nine of ten, but about one magnetic run in fifty ended in another state."}, "notes": ["A learned potential took the relaxation's first steps, and DFT finished it. No distortion of lower symmetry was looked for, except any that an order of spins or orbitals brings, so the crystal may be unstable against one.", "The values with spin–orbit coupling rest on a further run, with no atom moved and the spins started along c. All the others leave it out. With Pa to Cm we haven't tested the coupling's effect on the formation energy against measurement, and it can differ much between functionals and between programs.", "The hull is built from a list of measured and predicted phases of these elements, in the same method. Most of those were relaxed by a learned potential and then loosely by DFT, which in a few left the potential's cell as it was.", "In our tests the cohesive energies of Th to Cm missed by up to 1 eV per atom.", "Our list of phases has no other structure of this formula, so none was compared.", "Few compounds of Pa have been made, so a missing competing phase is likelier than usual.", "A partly filled 5f shell has several states in r²SCAN, and a calculation can end in one that is up to 0.1 eV per atom above the lowest, with another gap and another ranking of the magnetic orders.", "The moments on protactinium are the spins alone, without the orbital moment, which opposes the spin and is usually as large or larger. The real moments on protactinium, and their order, may be quite different, or they may vanish.", "Protactinium has no stable isotope, so this crystal is radioactive.", "With spin–orbit coupling a gap in r²SCAN+rVV10 is usually too narrow, so it needn't be nearer the real one than the gap without.", "r²SCAN+rVV10 can choose the wrong magnetic order, or give one to a crystal that really has none."], "caution": "Some of these results are doubtful; see the notes after them.", "values": {"formation_energy_eV_per_atom": -1.497, "energy_above_hull_meV_per_atom": 53, "cohesive_energy_eV_per_atom": 3.69, "band_gap_eV": 1.29, "gap_is_direct": true, "least_direct_gap_eV": 1.29, "density_g_per_cm3": 4.07, "volume_Å3_per_atom": 37.11, "magnetic_order": "ferromagnetic", "kind_of_order_is_decided_in_this_method": false, "net_moment_μB_per_formula_unit": 1.0, "formation_energy_with_spin_orbit_eV_per_atom": -1.493, "band_gap_with_spin_orbit_eV": 1.03, "dimensions_of_bonding": 3, "is_polar": false, "nearest_neighbours_Å": {"Pa–Br": 2.81, "Ga–Br": 3.06, "K–Br": 3.25}, "neighbours": {"K": "6 Br at 3.25 Å [KBr₆ octahedron, angles 84 to 96°]", "Ga": "6 Br at 3.06 Å [GaBr₆ octahedron, angles 77 to 95°]", "Pa": "6 Br at 2.81 Å [PaBr₆ octahedron]", "Br": "1 Pa at 2.81 Å, 1 Ga at 3.06 Å and 1 K at 3.25 Å"}, "lowest_mixture_of_other_formulas": [{"formula": "PaBr4", "space_group": "I4_1/a", "share_of_atoms": 0.37, "formation_energy_eV_per_atom": -1.688, "structure_is_by_analogy": true}, {"formula": "K2PaBr6", "space_group": "P2_1/c", "share_of_atoms": 0.333, "formation_energy_eV_per_atom": -1.873, "structure_is_from": "Alexandria"}, {"formula": "KGaBr4", "space_group": "R3c", "share_of_atoms": 0.222, "formation_energy_eV_per_atom": -1.351, "structure_is_from": "the Materials Project"}, {"formula": "Ga", "share_of_atoms": 0.074}], "energy_above_that_mixture_meV_per_atom": 53}, "structure": {"cell": {"a": 7.689, "c": 13.044}, "sites": [["K", "2b", 0, 0, 0], ["Ga", "2c", "1/3", "2/3", 0.25], ["Pa", "2d", "2/3", "1/3", 0.25], ["Br", "12i", 0.0257, 0.3743, 0.6278]], "relaxed_in": "r²SCAN+rVV10", "before_relaxation": {"source": "a calculated one from the Alexandria database", "space_group": "P-31c", "cell": {"a": 7.808, "c": 13.916}, "sites": [["K", "2b", 0, 0, 0], ["Ga", "2c", "1/3", "2/3", 0.25], ["Pa", "2d", "2/3", "1/3", 0.25], ["Br", "12i", 0.0304, 0.3771, 0.6345]]}}, "notes_on_the_results": {"notes": ["Through its 6 Br, Ga shares edges with 3 Pa. Through its 6 Br, Pa shares edges with 3 Ga. That count leaves out K.", "The formation energy is relative to bcc K, α-Ga, tetragonal Pa and solid Br₂.", "The PaBr₄ in the mixture lies 4 meV per atom below a measured form, which is in space group I4_1/amd (COD 1527192).", "The magnetic order is undecided, since the lowest states are too close to rank with confidence. The spins lie 7.7 Å or more apart and hardly couple, so they would be paramagnetic at all but the lowest temperatures.", "The band gap is direct, at M. Both edges of the gap belong to the majority spin. The valence bands are as high at Γ, to within 0.01 eV. The conduction bands are as low at a point near k = (0.31, 0.22, 0.44), to within 0.01 eV. r²SCAN puts the filled 5f levels of protactinium too high and the empty ones too low, so the real gap may be much wider than r²SCAN's, as it was by 1.5 to 2 eV in our tests of three dioxides. Here k is in the reciprocal axes of the conventional cell."]}, "run_times": {"relaxation_and_ground_state": ["The learned potential PET-MAD, first guess at the structure, which DFT may not use (18 atoms): 14 s on 4 vCPUs (AMD EPYC).", "r²SCAN+rVV10 single point, 5 runs (18 atoms): from 14 s (12 k-points, light settings) to 33 s (18 k-points, spin-polarised) on 4 vCPUs (Intel Xeon), summing to 2.1 min.", "r²SCAN+rVV10 single point, 5 runs (spin-polarised, light settings): from 15 s (18 atoms, 32 k-points) to 23 s (36 atoms, 6 k-points) on 16 vCPUs (Intel Xeon), summing to 93 s.", "r²SCAN+rVV10 relaxation, 3 runs (18 atoms, spin-polarised): from 21 s to 33 s (both of those: 75 k-points, 2 steps) on 16 vCPUs (Intel Xeon), summing to 81 s.", "r²SCAN+rVV10 single point with band energies, 3 runs (18 atoms, spin-polarised): from 15 s (12 k-points, bands at 12 k-points) to 22 s (75 k-points, bands at 15 k-points) on 16 vCPUs (Intel Xeon), summing to 57 s.", "r²SCAN+rVV10+SOC single point with band energies, 2 runs (18 atoms, 12 k-points): 29 s (bands at 12 k-points) and 46 s (with a search for the band edges over many further k-points) on 16 vCPUs (Intel Xeon).", "Together these used 91 vCPU-minutes."]}}